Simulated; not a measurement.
{"film": "amorphous silicon oxycarbide with 9% C and no H", "guest": "Cd", "charge": "0", "method": "Plane-wave PAW DFT in our DFT code, at Γ, in fixed periodic cells with one added atom of the guest. Many starts were proposed by a learned potential, and r²SCAN found every structure here, with a cutoff of 330 eV, coarse grids and a held total spin. Energies are single points at those structures, with a free spin and the program's search for lower electronic states, in r²SCAN, r²SCAN+rVV10 and PBEsol at 570 eV, and in HSE06 and DD-PBE0 at 510 eV. (The cutoffs are smooth, and the program's warnings quote their upper ends, 10% higher.) Another method may prefer another site, spin or path than r²SCAN's. DD-PBE0 is PBE0 with 1/ε∞ of exact exchange, here 0.39. A full shell with a wide gap was tested for a magnetic state only in r²SCAN. There is no spin–orbit coupling, and no thermal or zero-point term. A cell's highest filled and lowest empty Kohn–Sham levels are given where they lie at the guest, shifted for its images, which can put them outside the gap.", "cells": "The film is modelled by 5 periodic cells, with no surface, which were chosen from 12 for a low energy and a wide gap. Each was built from chosen groups, with no dangling bond, by Wooten, Winer and Weaire's bond switching on our own rough springs, at a chosen 2.3 g/cm³, so its chemistry is assumed, and a deposited film has more defects. The learned potential PET-MAD-S 1.6 then relaxed each, with or without a brief anneal, and kept whichever of 50 or more local disturbances lowered it, and r²SCAN+rVV10 relaxed it to zero stress. This record uses 3 of them.", "check_against_measurements": "This film and charge haven't been checked. In the method's main check, which it missed, singly charged ions' barriers in SiO₂ and As₂Se₃ were about a quarter too low. Six looser comparisons were from 56% too low to 31% too high, and four disputed or doubtful measurements were missed by factors of 2 to 9.", "known_errors": "Cells' barriers scatter by a median 21% of their mean. A missed chain leaves a barrier too high, and a missed site too low. Searched twice as hard from another seed, 11 barriers under 2.8 eV moved by a mean of 7% (37% at worst). Higher ones are usually too high: 11 moved by a mean of 12% (39% at worst), mostly downwards. The RPA, at r²SCAN's structures, differed from 113 full shells' barriers by a mean of 4%, and VASP's r²SCAN from 14 barriers by 1%. In cells four times as large, 9 barriers at charge +1 moved by a mean of 1.4%, and 3 other saddles weren't found again. Real films have rarer and deeper traps, and other defects, than a few small cells do.", "film_alone": {"atoms_in_a_cell": {"Si": 42, "C": 10, "O": 64}, "density_g_per_cm3": 2.38, "r²SCAN_permittivity_at_Γ_as_a_median_of_three_cells": {"static": 4.67, "optical": 2.57}, "gap_at_Γ_eV": {"r²SCAN": 5.34, "r²SCAN+rVV10": 5.29, "PBEsol": 4.69, "HSE06": 6.15, "DD-PBE0": 8.11}}, "definitions": "A cell's barrier is the highest top on the lowest chain of hops found that takes the guest from its lowest site to a site at least 10 Å away, and counts from the lowest site. The search, in r²SCAN, pulled the guest from the low sites in many directions, ran elastic bands between some of them, converged the saddles that mattered, and relaxed to both sides of each. The other methods were run only at the first site and r²SCAN's one or two highest tops, so they can miss their own highest. It's that atom's own barrier, with no field and no other defect. The charge is the whole cell's, and the barrier has no correction for its images. The film's strain energy is that of its atoms as they stand, with the guest taken away, over the untouched film. Its lasting change compares the last site with the first, each emptied and relaxed. Two of the film's atoms count as bonded up to 0.33 Å over their covalent radii's sum, unless both are Si, Ge, B or P and they share two or more N, O or C neighbours. A bond is listed as broken or made only if their distance also changes by over 0.5 Å, and a metal's contacts with metals, Si or Ge aren't listed.", "this_charge's_mean_energy_over_the_stablest_at_mid-gap_eV": {"r²SCAN": 0.0, "HSE06": 0.0}, "mean_barrier_eV": {"r²SCAN": 1.44, "r²SCAN+rVV10": 1.39, "PBEsol": 1.24, "HSE06": 1.63, "DD-PBE0": 1.62}, "methods_spread_percent_of_r²SCAN's": 27, "methods_agree_on_the_cells'_order": true, "rates": {"about": "log₁₀ of the rate a second of such a move, from each method's mean barrier, with an assumed prefactor of 10¹³ a second, no field, and the film and the charge unchanged. An error of 0.2 eV is 1.5 powers of ten at 400 °C.", "100 °C": {"r²SCAN": -6.4, "r²SCAN+rVV10": -5.8, "PBEsol": -3.7, "HSE06": -9.0, "DD-PBE0": -8.9, "r²SCAN's_slowest_and_fastest_cells": [-25.1, 7.5]}, "400 °C": {"r²SCAN": 2.2, "r²SCAN+rVV10": 2.6, "PBEsol": 3.7, "HSE06": 0.8, "DD-PBE0": 0.9, "r²SCAN's_slowest_and_fastest_cells": [-8.1, 10.0]}}, "by_cell": {"cell 1": {"search": "22 paths that a learned potential proposed, 369 pulls and 14 bands met 52 sites and 37 converged saddles, in 11,598 force calls, until nothing was left to try.", "barrier_eV": {"r²SCAN": 2.82, "r²SCAN+rVV10": 2.74, "PBEsol": 2.41, "HSE06": 3.16, "DD-PBE0": 3.2}, "r²SCAN": {"lowest_site": {"film's_bonds_changed": "none", "neighbours_Å": "none (the nearest is O at 3.45)", "guest's_Bader_charge_e": 0.11, "cell's_moment_μB": 0, "highest_filled_level": {"over_the_film's_valence_edge_eV": 2.31, "share_on_the_guest": 0.8}, "film's_strain_energy_eV": 0.0, "atoms_within_3.6_Å_of_the_guest_xyz": "O -2.89 0.41 -1.84; O 2.52 -1.48 1.97; O 2.52 -0.04 -2.46"}, "highest_top": {"distance_from_the_lowest_site_Å": 5.1, "film's_bonds_changed_since_then": "none", "neighbours_Å": "O 2.28, Si 2.52, O 2.57", "guest's_Bader_charge_e": 0.47, "cell's_moment_μB": 0, "highest_filled_level": {"over_the_film's_valence_edge_eV": 2.31, "share_on_the_guest": 0.38}, "lowest_empty_level": {"over_the_film's_valence_edge_eV": 4.62, "share_on_the_guest": 0.28}, "film's_strain_energy_eV": 2.3, "atoms_within_3.6_Å_of_the_guest_xyz": "O -1.96 1.16 -0.03; Si -0.27 -2.06 1.43; O 0.70 -0.07 -2.47; O 2.57 -0.56 -0.66; O 1.37 -2.30 1.10; Si 2.18 0.34 -1.92; O -2.05 -1.43 -1.69; Si -2.90 0.17 0.92; O -0.26 -1.14 2.83; C -2.45 -1.60 0.98; O 2.11 1.88 -1.50; Si 2.72 -1.63 0.54; O 0.91 3.10 0.31; Si -2.21 2.08 -1.35; C -0.63 2.46 -2.22; Si 0.94 2.97 -1.30; Si -0.21 0.98 -3.33; O -2.46 0.57 2.43"}, "hops": [{"top_eV": 2.82, "neighbours_at_the_top_Å": "O 2.28, Si 2.52, O 2.57", "next_site_eV": 2.05, "neighbours_there_Å": "O 2.24, O 2.27, Si 2.50, O 2.57", "guest_moves_Å": 6.7, "film's_largest_move_Å": 1.2, "lesser_sites_passed": 1}, {"top_eV": 2.31, "neighbours_at_the_top_Å": "O 2.37, O 2.42, O 2.51, Si 2.98", "next_site_eV": 0.14, "neighbours_there_Å": "none (the nearest is O at 3.07)", "guest_moves_Å": 3.3, "film's_largest_move_Å": 1.2}, {"top_eV": 0.43, "neighbours_at_the_top_Å": "none (the nearest is O at 2.85)", "next_site_eV": 0.1, "neighbours_there_Å": "none (the nearest is O at 3.09)", "guest_moves_Å": 5.8, "film's_largest_move_Å": 0.1}], "film's_bonds_changed_at_the_end": "none", "lasting_change_in_the_film_eV": 0.0}}, "cell 2": {"search": "177 pulls and 0 bands met 23 sites and 3 converged saddles, in 4,272 force calls, of which the last 3,557 gained little or nothing.", "barrier_eV": {"r²SCAN": 0.41, "r²SCAN+rVV10": 0.38, "PBEsol": 0.33, "HSE06": 0.49, "DD-PBE0": 0.47}, "r²SCAN": {"lowest_site": {"film's_bonds_changed": "none", "neighbours_Å": "none (the nearest is O at 3.61)", "guest's_Bader_charge_e": 0.08, "cell's_moment_μB": 0, "highest_filled_level": {"over_the_film's_valence_edge_eV": 2.01, "share_on_the_guest": 0.85}, "film's_strain_energy_eV": 0.0, "atoms_within_3.6_Å_of_the_guest_xyz": ""}, "highest_top": {"distance_from_the_lowest_site_Å": 6.5, "film's_bonds_changed_since_then": "none", "neighbours_Å": "none (the nearest is O at 2.87)", "guest's_Bader_charge_e": 0.13, "cell's_moment_μB": 0, "highest_filled_level": {"over_the_film's_valence_edge_eV": 2.51, "share_on_the_guest": 0.75}, "film's_strain_energy_eV": 0.04, "atoms_within_3.6_Å_of_the_guest_xyz": "O 0.25 0.84 2.73; O -0.34 -1.09 -2.76; O -2.11 -2.02 -0.92; O 0.91 2.03 -2.31; O 3.03 0.70 -1.21; Si 1.87 0.74 2.90; Si -1.75 -1.82 -2.50"}, "hops": [{"top_eV": 0.41, "neighbours_at_the_top_Å": "none (the nearest is O at 2.87)", "next_site_eV": 0.0, "neighbours_there_Å": "none (the nearest is O at 3.49)", "guest_moves_Å": 8.6, "film's_largest_move_Å": 0.0, "lesser_sites_passed": 2}, {"top_eV": 0.05, "neighbours_at_the_top_Å": "none (the nearest is O at 3.32)", "next_site_eV": 0.0, "neighbours_there_Å": "none (the nearest is O at 3.61)", "guest_moves_Å": 4.1, "film's_largest_move_Å": 0.0}], "film's_bonds_changed_at_the_end": "none", "lasting_change_in_the_film_eV": 0.0}}, "cell 3": {"search": "164 pulls and 2 bands met 36 sites and 3 converged saddles, in 4,173 force calls, of which the last 3,627 gained little or nothing.", "barrier_eV": {"r²SCAN": 1.09, "r²SCAN+rVV10": 1.04, "PBEsol": 0.97, "HSE06": 1.25, "DD-PBE0": 1.19}, "r²SCAN": {"lowest_site": {"film's_bonds_changed": "none", "neighbours_Å": "none (the nearest is O at 3.42)", "guest's_Bader_charge_e": 0.1, "cell's_moment_μB": 0, "highest_filled_level": {"over_the_film's_valence_edge_eV": 2.06, "share_on_the_guest": 0.82}, "film's_strain_energy_eV": 0.0, "atoms_within_3.6_Å_of_the_guest_xyz": "O 1.61 2.63 -1.49; O -0.07 -2.49 2.57"}, "highest_top": {"distance_from_the_lowest_site_Å": 8.5, "film's_bonds_changed_since_then": "none", "neighbours_Å": "O 2.56", "guest's_Bader_charge_e": 0.17, "cell's_moment_μB": 0, "highest_filled_level": {"over_the_film's_valence_edge_eV": 3.1, "share_on_the_guest": 0.65}, "film's_strain_energy_eV": 0.24, "atoms_within_3.6_Å_of_the_guest_xyz": "O -0.89 1.05 -2.16; O 0.53 1.03 2.47; O 1.12 -2.43 0.78; O 0.10 -2.75 -1.51; O -2.18 1.38 1.96; Si 0.07 -3.34 0.00; O 2.50 -0.73 2.18; Si -0.88 1.67 2.90; Si 1.76 -2.16 2.20; Si -2.26 1.92 -1.95; O -2.96 1.94 -0.47"}, "hops": [{"top_eV": 0.71, "neighbours_at_the_top_Å": "O 2.62", "next_site_eV": 0.5, "neighbours_there_Å": "none (the nearest is O at 2.97)", "guest_moves_Å": 7.4, "film's_largest_move_Å": 0.1, "lesser_sites_passed": 1}, {"top_eV": 1.09, "neighbours_at_the_top_Å": "O 2.56", "next_site_eV": 0.0, "neighbours_there_Å": "none (the nearest is O at 3.40)", "guest_moves_Å": 6.7, "film's_largest_move_Å": 0.1}], "film's_bonds_changed_at_the_end": "none", "lasting_change_in_the_film_eV": 0.0}}}, "doubts": ["Some of these results are doubtful; see the notes after them."], "notes_on_the_results": {"doubts": ["In cell 1 a clearly lower chain goes 9.5 Å, so the barrier depends much on the distance that is asked."]}, "run_times": ["further relaxations at one charge, in r²SCAN at the searches' cutoff, in our DFT code, 3 runs (117 atoms): 56 to 60 s each on one H100.", "a stretch of the search for hops, in r²SCAN at the searches' cutoff, in our DFT code, 5 runs (117 atoms): 177 to 543 s each on one H100.", "searches for saddles and their ends with a learned potential, and not DFT, 2 runs (117 atoms): 429 to 497 s each on one shared H100.", "saddles from proposed paths, in r²SCAN at the searches' cutoff, in our DFT code (117 atoms): 266 s on one H100.", "single points in r²SCAN, with the search for lower states, in our DFT code, 6 runs (116 to 117 atoms): 106 to 402 s each on 8 vCPUs (AMD EPYC 9755).", "single points in r²SCAN, then r²SCAN+rVV10, then PBEsol, with the search for lower states, in our DFT code, 6 runs (117 atoms): 99 to 155 s each on 8 vCPUs (AMD EPYC 9755).", "single points in HSE06, then DD-PBE0, with the search for lower states, in our DFT code, 6 runs (117 atoms): 15 to 29 s each on one H100.", "relaxations of the film with the guest taken out, in r²SCAN at the searches' cutoff, in our DFT code, 3 runs (116 atoms): 65 to 98 s each on 4 vCPUs (AMD EPYC 9755)."]}